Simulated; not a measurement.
{"material": "amorphous Y₂Zr₂O₇ on monolayer WSe₂", "family": "amorphous insulators on monolayer channels", "design": {"channel": "WSe2", "host": "Zr", "guest": "Y", "share": 0.5, "nitrogen": 0}, "what": "one periodic stack of amorphous Y₂Zr₂O₇ and monolayer WSe₂, with two interfaces", "formula": "W12Y22Zr22H8O81Se24", "method": "A stack is periodic, with one perfect trigonal prismatic sheet of 12 formula units between the two faces of a film of the insulator. The film was melted and quenched alone by the learned potential PET-MAD, with every mass set to 25 u, and four hydrogens on each face, which extra anions balance (two H₂O in an oxide). Restraints kept it within 21 Å, the anions apart, and each hydrogen on an anion near its face. That potential, with D3's dispersion, laid the sheet on the film and set the stack's height. Then r²SCAN+rVV10 relaxed its atoms for up to about eight steps at Γ, and r²SCAN at one other k-point lined up the sheet and the film's middle by the potentials at their atoms. The insulator's edges are medians over 6 cells of the glass alone, which PET-MAD quenched and r²SCAN relaxed. They are from PBE0 with 1/ε∞ of exact exchange, in one snapshot of PET-MAD's zero-point and 300 K vibrations. The sheet is cut from the 2H crystal, as r²SCAN+rVV10 relaxes that. Its edges are the free sheet's in HSE06, each moved as spin–orbit coupling moves r²SCAN's. The code is our DFT code, but for the crystal, the spin–orbit shifts and the glass's ε∞, which are VASP's.", "check_against_measurements": {"summary": "This method failed its check, against 20 barriers for holes by photoemission on MoS₂ and WS₂ of one or more layers. A change of insulator was 1.31 eV off (root mean square), where 0.5 was allowed and predicting no change gives 1.28. The values were 1.0 eV off, and the worst, one each of TiO₂ and ZnO, 2.5 eV. Three changes of channel on silica were 0.95 eV off, against 0.57. Six conduction edges by internal photoemission were from 0.4 eV too low to 1.4 eV too high. These figures are from before hydrogen was tethered to the anions in the melt. The channel's gap, which the barrier for electrons subtracts, is unchecked, as are the density, the permittivity and the bonds.", "properties": {}}, "caveats": ["The barriers rest on the dipoles of the film's faces, which the potential and the assumed amount of hydrogen set, and the standard errors leave that out. The potential feels no long-range field, and nothing keeps a film unpolarised. So a stack's barriers are for the film's middle, between faces whose own can differ by 2 eV. An insulator that is grown on a sheet may meet it quite differently, and its screening of the sheet's gap isn't included.", "A stack has a gap if r²SCAN gives it over 0.3 eV at its one k-point. The others are averaged in, and the mean is unsound if they are the majority.", "By our own rule, a cell is partly crystallised if its cations' strongest Bragg peak is over half a perfect crystal's. Glassy ones have 0.15 to 0.4 of it, and some lie between.", "The hybrid's gaps of these glasses can miss those of real films by about 2 eV either way. Silica's is 9.9 eV against a measured 8.9 (Afanas'ev and Stesmans, 2000).", "The quick quench leaves defects in some films, such as molecules of water, or silicon with under four anions."], "this_stack": {"electron_barrier_ev": 2.094, "hole_barrier_ev": 1.872, "r2scan_gap_at_one_k_point_ev": 2.238}, "mean_of_all_stacks": {"electron_barrier_ev": 1.935, "hole_barrier_ev": 2.029, "percent_with_a_gap": 100.0}, "partly_crystallised": false, "strongest_bragg_peak_of_the_cations": 0.383, "closest_pair_across_without_hydrogen": {"atoms": "Se–O", "angstrom": 3.02}, "hydrogens_on_no_anion": 0, "oxygens_with_two_or_more_hydrogens": 0, "quench_ps": 14.4, "structure_from_learned_potential": {"lattice_angstrom": [[11.424, 0.0, 0.0], [-5.712, 9.894, 0.0], [0.0, 0.0, 25.99]], "sites_fractional": [["W", 0.1653, 0.6416, 0.0636], ["Se", 0.8321, 0.3056, 0.0014], ["Se", 0.8319, 0.3076, 0.1273], ["W", 0.3314, 0.9746, 0.0633], ["Se", 0.9989, 0.6428, 0.0], ["Se", 0.9988, 0.642, 0.1279], ["W", 0.1636, 0.1401, 0.0631], ["Se", 0.8309, 0.8076, 0.0006], ["Se", 0.8311, 0.8082, 0.128], ["W", 0.331, 0.4748, 0.0628], ["Se", 0.998, 0.1413, 0.9993], ["Se", 0.9987, 0.141, 0.1279], ["W", 0.4978, 0.8081, 0.0631], ["Se", 0.1645, 0.475, 0.9992], ["Se", 0.1666, 0.4758, 0.1278], ["W", 0.4976, 0.3062, 0.0631], ["Se", 0.1644, 0.9741, 0.9993], ["Se", 0.1655, 0.9754, 0.1276], ["W", 0.6644, 0.6416, 0.0641], ["Se", 0.3312, 0.3071, 0.9992], ["Se", 0.3305, 0.307, 0.126], ["W", 0.8319, 0.9754, 0.0638], ["Se", 0.4991, 0.6415, 0.9992], ["Se", 0.4969, 0.6413, 0.1266], ["W", 0.6632, 0.1397, 0.0638], ["Se", 0.3313, 0.808, 0.9992], ["Se", 0.332, 0.8086, 0.1274], ["W", 0.8334, 0.4755, 0.0639], ["Se", 0.4983, 0.1405, 0.9992], ["Se", 0.4974, 0.1407, 0.1274], ["W", 0.9988, 0.8089, 0.064], ["Se", 0.6656, 0.4751, 0.0002], ["Se", 0.6652, 0.4736, 0.1272], ["W", 0.0006, 0.3083, 0.064], ["Se", 0.6652, 0.9749, 0.9995], ["Se", 0.6638, 0.9737, 0.1273], ["Y", 0.7873, 0.2497, 0.317], ["O", 0.9027, 0.642, 0.8132], ["Zr", 0.8449, 0.0793, 0.7883], ["Y", 0.8969, 0.368, 0.832], ["Y", 0.2161, 0.5821, 0.7457], ["O", 0.8197, 0.8919, 0.5289], ["O", 0.2765, 0.1832, 0.6874], ["O", 0.4463, 0.8856, 0.4573], ["O", 0.2003, 0.766, 0.7337], ["O", 0.2625, 0.8186, 0.63], ["O", 0.241, 0.7171, 0.4007], ["O", 0.1791, 0.0326, 0.4244], ["Zr", 0.7041, 0.8982, 0.5908], ["O", 0.7289, 0.0142, 0.3134], ["O", 0.0113, 0.4498, 0.6249], ["O", 0.0865, 0.9649, 0.5354], ["O", 0.1356, 0.3966, 0.7044], ["Zr", 0.0622, 0.8938, 0.3677], ["Zr", 0.5936, 0.5599, 0.5844], ["O", 0.7419, 0.2612, 0.6594], ["O", 0.415, 0.9777, 0.2715], ["Y", 0.5407, 0.1111, 0.4299], ["O", 0.1136, 0.5103, 0.8219], ["O", 0.9099, 0.5831, 0.7031], ["O", 0.6326, 0.5687, 0.8327], ["O", 0.6899, 0.1419, 0.2387], ["Zr", 0.8234, 0.0274, 0.3828], ["O", 0.0494, 0.716, 0.3389], ["O", 0.8908, 0.8876, 0.3799], ["Zr", 0.7093, 0.4452, 0.4919], ["Y", 0.0374, 0.5417, 0.5465], ["Y", 0.8939, 0.2934, 0.4453], ["Y", 0.3991, 0.7536, 0.5286], ["O", 0.2501, 0.9358, 0.824], ["O", 0.4128, 0.5603, 0.3657], ["Zr", 0.7887, 0.8371, 0.6979], ["O", 0.9259, 0.5084, 0.4697], ["O", 0.4769, 0.0048, 0.7099], ["O", 0.5524, 0.7839, 0.2308], ["O", 0.2951, 0.3434, 0.4282], ["O", 0.7893, 0.6473, 0.5287], ["O", 0.4192, 0.4348, 0.6246], ["O", 0.1792, 0.9775, 0.3064], ["O", 0.8602, 0.2464, 0.7489], ["Y", 0.2408, 0.4582, 0.6309], ["O", 0.3575, 0.9872, 0.3777], ["Zr", 0.6108, 0.4044, 0.2647], ["O", 0.453, 0.2336, 0.2403], ["O", 0.2412, 0.5479, 0.5524], ["Zr", 0.3766, 0.1345, 0.3056], ["O", 0.563, 0.3079, 0.7197], ["Zr", 0.9299, 0.8173, 0.5748], ["O", 0.635, 0.0466, 0.7891], ["O", 0.9236, 0.0664, 0.7107], ["O", 0.9866, 0.8618, 0.7164], ["Y", 0.7994, 0.619, 0.8826], ["O", 0.7541, 0.8746, 0.7759], ["O", 0.6892, 0.2437, 0.4891], ["O", 0.5018, 0.4838, 0.223], ["O", 0.7459, 0.729, 0.6239], ["O", 0.495, 0.2777, 0.4384], ["Y", 0.4717, 0.6122, 0.282], ["Y", 0.2712, 0.8186, 0.3207], ["O", 0.3626, 0.0526, 0.4952], ["O", 0.3903, 0.6154, 0.4676], ["O", 0.5507, 0.7106, 0.5638], ["O", 0.4524, 0.7927, 0.3256], ["Y", 0.9378, 0.2525, 0.6686], ["Y", 0.7288, 0.519, 0.7603], ["O", 0.6557, 0.6496, 0.7251], ["Zr", 0.5712, 0.9388, 0.2673], ["O", 0.8977, 0.4177, 0.3693], ["Zr", 0.0813, 0.7646, 0.6769], ["O", 0.1131, 0.9307, 0.6322], ["Zr", 0.2217, 0.428, 0.4846], ["O", 0.7221, 0.1418, 0.394], ["O", 0.6141, 0.541, 0.3117], ["O", 0.2377, 0.4921, 0.2842], ["O", 0.8012, 0.4125, 0.562], ["O", 0.3327, 0.2753, 0.3322], ["O", 0.8449, 0.4549, 0.8989], ["O", 0.6481, 0.8854, 0.6677], ["O", 0.9708, 0.2073, 0.3506], ["O", 0.1188, 0.4453, 0.4217], ["O", 0.0419, 0.771, 0.4332], ["Y", 0.5106, 0.4333, 0.3835], ["Zr", 0.4414, 0.8556, 0.6603], ["Y", 0.6587, 0.1814, 0.5734], ["O", 0.2102, 0.7745, 0.5199], ["Zr", 0.2485, 0.8774, 0.4516], ["Y", 0.9895, 0.1247, 0.5379], ["Zr", 0.6565, 0.195, 0.7385], ["O", 0.3567, 0.6586, 0.6758], ["O", 0.8915, 0.1861, 0.8507], ["O", 0.8014, 0.1066, 0.5799], ["Y", 0.3948, 0.9081, 0.7873], ["O", 0.9424, 0.8367, 0.883], ["Zr", 0.8363, 0.4687, 0.6381], ["O", 0.6963, 0.5572, 0.4322], ["Y", 0.0497, 0.8688, 0.8054], ["Y", 0.5736, 0.6934, 0.7922], ["O", 0.4576, 0.1547, 0.6046], ["Zr", 0.085, 0.0768, 0.6694], ["Y", 0.271, 0.9686, 0.5745], ["O", 0.6519, 0.8323, 0.416], ["O", 0.655, 0.4586, 0.6345], ["O", 0.5856, 0.2757, 0.3285], ["O", 0.5249, 0.9313, 0.5861], ["Zr", 0.0297, 0.5898, 0.4008], ["O", 0.0221, 0.0556, 0.8066], ["Zr", 0.4595, 0.2886, 0.6558], ["O", 0.9047, 0.1024, 0.4538], ["O", 0.0249, 0.339, 0.5149], ["O", 0.7986, 0.4192, 0.2547], ["O", 0.0903, 0.2219, 0.6217], ["Y", 0.1905, 0.3546, 0.3559], ["O", 0.7167, 0.3378, 0.7941], ["O", 0.2149, 0.258, 0.5193], ["O", 0.9069, 0.9598, 0.6216], ["Zr", 0.4504, 0.7348, 0.4037], ["O", 0.3953, 0.7145, 0.7927], ["O", 0.9777, 0.6702, 0.6052], ["O", 0.5474, 0.4171, 0.5305], ["Y", 0.7865, 0.768, 0.4556], ["Zr", 0.3019, 0.1904, 0.4684], ["H", 0.4316, 0.4104, 0.2035], ["H", 0.1854, 0.4621, 0.253], ["H", 0.8306, 0.4089, 0.2216], ["H", 0.6372, 0.1708, 0.2191], ["H", 0.1673, 0.5731, 0.8483], ["H", 0.08, 0.1273, 0.8296], ["H", 0.9547, 0.9141, 0.9021], ["H", 0.8266, 0.4071, 0.9312]]}, "structure_after_r2scan": {"lattice_angstrom": [[11.424, 0.0, 0.0], [-5.712, 9.894, 0.0], [0.0, 0.0, 25.99]], "sites_fractional": [["W", 0.1523, 0.6221, 0.066], ["Se", 0.8191, 0.2869, 0.0025], ["Se", 0.8193, 0.2882, 0.1296], ["W", 0.3184, 0.9553, 0.0658], ["Se", 0.9869, 0.6241, 0.0018], ["Se", 0.9861, 0.6222, 0.1305], ["W", 0.1511, 0.1204, 0.0657], ["Se", 0.8175, 0.7875, 0.0025], ["Se", 0.8177, 0.7886, 0.1307], ["W", 0.3193, 0.4557, 0.0654], ["Se", 0.9852, 0.121, 0.0013], ["Se", 0.9854, 0.1214, 0.1303], ["W", 0.4858, 0.7886, 0.0655], ["Se", 0.1521, 0.4555, 0.0014], ["Se", 0.1529, 0.4552, 0.1301], ["W", 0.4853, 0.2873, 0.0657], ["Se", 0.1512, 0.9542, 0.0014], ["Se", 0.1525, 0.9553, 0.1306], ["W", 0.6504, 0.6214, 0.0666], ["Se", 0.3184, 0.2876, 0.0014], ["Se", 0.318, 0.2876, 0.1292], ["W", 0.8183, 0.9557, 0.066], ["Se", 0.4859, 0.6221, 0.0012], ["Se", 0.4842, 0.6227, 0.13], ["W", 0.6507, 0.121, 0.0656], ["Se", 0.3186, 0.7885, 0.0015], ["Se", 0.3196, 0.7889, 0.1302], ["W", 0.8206, 0.4563, 0.0657], ["Se", 0.4846, 0.1211, 0.0011], ["Se", 0.4848, 0.121, 0.1301], ["W", 0.9857, 0.7889, 0.0665], ["Se", 0.6524, 0.4561, 0.0019], ["Se", 0.653, 0.4542, 0.1298], ["W", 0.9868, 0.2882, 0.0658], ["Se", 0.6521, 0.9552, 0.0012], ["Se", 0.6514, 0.9556, 0.1299], ["Y", 0.7928, 0.2516, 0.317], ["O", 0.9074, 0.641, 0.8119], ["Zr", 0.8476, 0.085, 0.7876], ["Y", 0.9015, 0.3749, 0.8303], ["Y", 0.2187, 0.5914, 0.7443], ["O", 0.8249, 0.9005, 0.5286], ["O", 0.2823, 0.1923, 0.6868], ["O", 0.4508, 0.8926, 0.456], ["O", 0.2081, 0.778, 0.7325], ["O", 0.2679, 0.8271, 0.6288], ["O", 0.2476, 0.7234, 0.3991], ["O", 0.18, 0.034, 0.4219], ["Zr", 0.7094, 0.907, 0.59], ["O", 0.735, 0.0196, 0.3122], ["O", 0.0176, 0.457, 0.6239], ["O", 0.092, 0.9737, 0.5338], ["O", 0.1405, 0.405, 0.7036], ["Zr", 0.0632, 0.8941, 0.3658], ["Zr", 0.6008, 0.5685, 0.5847], ["O", 0.748, 0.2696, 0.6584], ["O", 0.4162, 0.9778, 0.27], ["Y", 0.5426, 0.1188, 0.4286], ["O", 0.1187, 0.5207, 0.8208], ["O", 0.9194, 0.5914, 0.7022], ["O", 0.6384, 0.5745, 0.8291], ["O", 0.6801, 0.1455, 0.2393], ["Zr", 0.8259, 0.0312, 0.3826], ["O", 0.0528, 0.7166, 0.3375], ["O", 0.8942, 0.8924, 0.3795], ["Zr", 0.7183, 0.4556, 0.4921], ["Y", 0.044, 0.5503, 0.5454], ["Y", 0.8959, 0.2984, 0.4446], ["Y", 0.4048, 0.76, 0.5278], ["O", 0.2512, 0.9374, 0.8243], ["O", 0.4155, 0.5651, 0.3651], ["Zr", 0.7947, 0.8469, 0.6971], ["O", 0.932, 0.5155, 0.4689], ["O", 0.4829, 0.0138, 0.709], ["O", 0.5562, 0.7863, 0.2302], ["O", 0.2928, 0.3457, 0.4265], ["O", 0.7989, 0.6575, 0.5281], ["O", 0.4258, 0.4432, 0.6237], ["O", 0.1818, 0.9801, 0.3049], ["O", 0.8643, 0.2523, 0.7481], ["Y", 0.2456, 0.4653, 0.6298], ["O", 0.3605, 0.9921, 0.3756], ["Zr", 0.6167, 0.407, 0.2679], ["O", 0.4642, 0.234, 0.2408], ["O", 0.2462, 0.5549, 0.5513], ["Zr", 0.3781, 0.1358, 0.3058], ["O", 0.5671, 0.3141, 0.7189], ["Zr", 0.9356, 0.8268, 0.5743], ["O", 0.6394, 0.0541, 0.7888], ["O", 0.9319, 0.0752, 0.7115], ["O", 0.9927, 0.8699, 0.7159], ["Y", 0.8004, 0.6161, 0.8796], ["O", 0.7547, 0.8795, 0.7744], ["O", 0.6932, 0.2524, 0.4877], ["O", 0.4997, 0.4775, 0.2248], ["O", 0.7533, 0.7395, 0.6231], ["O", 0.4905, 0.2805, 0.4379], ["Y", 0.4769, 0.615, 0.282], ["Y", 0.2729, 0.8193, 0.3186], ["O", 0.364, 0.057, 0.4934], ["O", 0.3941, 0.6209, 0.4666], ["O", 0.5567, 0.7179, 0.5632], ["O", 0.4573, 0.7975, 0.3249], ["Y", 0.9432, 0.2596, 0.6677], ["Y", 0.7322, 0.5241, 0.7575], ["O", 0.6619, 0.6573, 0.7227], ["Zr", 0.5744, 0.9415, 0.267], ["O", 0.8965, 0.4199, 0.3697], ["Zr", 0.0879, 0.7747, 0.6757], ["O", 0.1187, 0.9401, 0.6307], ["Zr", 0.2247, 0.434, 0.4831], ["O", 0.724, 0.1442, 0.3939], ["O", 0.6203, 0.5477, 0.3128], ["O", 0.2428, 0.498, 0.283], ["O", 0.808, 0.4213, 0.5613], ["O", 0.3386, 0.2827, 0.3296], ["O", 0.8417, 0.4509, 0.899], ["O", 0.6534, 0.8946, 0.6671], ["O", 0.9725, 0.2145, 0.3496], ["O", 0.1215, 0.4526, 0.4199], ["O", 0.0461, 0.7739, 0.4312], ["Y", 0.513, 0.4388, 0.3842], ["Zr", 0.447, 0.8643, 0.6596], ["Y", 0.6636, 0.1899, 0.5724], ["O", 0.2152, 0.7804, 0.5185], ["Zr", 0.252, 0.8815, 0.45], ["Y", 0.9942, 0.1336, 0.5374], ["Zr", 0.661, 0.2019, 0.7373], ["O", 0.3606, 0.6666, 0.6743], ["O", 0.8964, 0.1935, 0.8497], ["O", 0.8062, 0.1155, 0.5789], ["Y", 0.3999, 0.917, 0.787], ["O", 0.9441, 0.8321, 0.8838], ["Zr", 0.8445, 0.4778, 0.6372], ["O", 0.6985, 0.5644, 0.4328], ["Y", 0.0523, 0.8704, 0.8052], ["Y", 0.5751, 0.6969, 0.7893], ["O", 0.4619, 0.1621, 0.6035], ["Zr", 0.0906, 0.0846, 0.6688], ["Y", 0.2768, 0.9763, 0.5729], ["O", 0.6562, 0.8392, 0.4161], ["O", 0.6626, 0.4673, 0.6352], ["O", 0.5871, 0.2789, 0.3309], ["O", 0.5298, 0.9388, 0.5851], ["Zr", 0.0344, 0.5918, 0.3997], ["O", 0.018, 0.0524, 0.8095], ["Zr", 0.4646, 0.296, 0.6547], ["O", 0.9115, 0.1095, 0.4527], ["O", 0.0292, 0.3467, 0.514], ["O", 0.8042, 0.4236, 0.2555], ["O", 0.0964, 0.2302, 0.6211], ["Y", 0.1935, 0.3592, 0.3541], ["O", 0.7206, 0.3445, 0.7932], ["O", 0.2197, 0.2667, 0.5185], ["O", 0.912, 0.9705, 0.6213], ["Zr", 0.454, 0.7407, 0.4029], ["O", 0.4006, 0.7248, 0.7899], ["O", 0.9835, 0.6787, 0.6044], ["O", 0.5579, 0.4258, 0.5317], ["Y", 0.792, 0.7755, 0.4552], ["Zr", 0.2986, 0.1915, 0.4669], ["H", 0.4264, 0.3943, 0.2113], ["H", 0.1912, 0.4683, 0.2516], ["H", 0.8239, 0.398, 0.2226], ["H", 0.6123, 0.1669, 0.2275], ["H", 0.1698, 0.5879, 0.8464], ["H", 0.0692, 0.1211, 0.8348], ["H", 0.9497, 0.9107, 0.8996], ["H", 0.8124, 0.3924, 0.9286]]}, "definitions": "The barrier for holes is the channel's valence edge less the insulator's, and that for electrons is the insulator's conduction edge less the channel's. By our own rule, the glass's valence edge passes over one filled level for every 20 anions, which in oxides usually puts it 0.2 to 0.7 eV under the highest, and with nitrogen can put it further. Its conduction edge passes over up to as many empty levels that are spread over fewer than ten atoms.", "run_times": ["r²SCAN and HSE06 on the channel in our DFT code, 2 runs (3 to 12 atoms): 24 to 45 s each on 16 vCPUs (AMD EPYC, Intel Xeon).", "melt, quench and vibrations of the glass with PET-MAD, 6 runs (99 atoms): 1,968 to 2,516 s each on 4 vCPUs (AMD EPYC).", "r²SCAN relaxation of the glass in our DFT code, 6 runs (99 atoms): 97 to 996 s each on 16 vCPUs (AMD EPYC, Intel Xeon).", "levels of the glass in our DFT code, once with HSE06 and twice with dielectric-dependent PBE0, 6 runs (99 atoms): 216 to 471 s each on 16 vCPUs (AMD EPYC, Intel Xeon).", "melt and quench of the film with PET-MAD, 16 runs (133 atoms): 1,495 to 4,224 s each on 4 vCPUs (AMD EPYC).", "relaxation of the sheet on the film with PET-MAD and D3, 16 runs (169 atoms): 485 to 996 s each on 4 vCPUs (AMD EPYC).", "r²SCAN+rVV10 relaxation of the stack in our DFT code, 16 runs (169 atoms): 69 to 184 s each on 16 vCPUs (AMD EPYC, Intel Xeon)."]}